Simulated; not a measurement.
{"formula": "PtAu", "space_group": "Cmmm", "property": "orbital make-up of the electronic states", "method": {"name": "r²SCAN, with Löwdin's projections of the states", "program": "our DFT code", "known_error": "In our tests on 61 crystals, our DFT code and VASP agreed within 0.05 eV on a centre and 1 point on a share nine times in ten, but another choice of orbitals often changes a share by 10 to 60% of itself, and typically moves a centre by 0.1 eV, or by 0.3 for an early metal's d and 0.7 for a metal's p."}, "notes": ["Our DFT code projects the states on free atoms' orbitals, made orthogonal by Löwdin's method, and our own script averages over energy, so counts and shares are approximate.", "A shell's centre is the mean energy of the middle 80% of its filled states, over all its element's atoms, and its marks are the means around their 10% and 90% points. Its count includes its share of the bonds, so a formally empty shell has one too.", "Energies are from the Fermi level, and states are counted down to −12 eV. A shell may have gaps between its marks, so its centre is a mean and needn't be a level. Weight in a distant band can pull a mark far out, and the centre too.", "Densities of states are of both spins, and are converged to about 5%, except beside narrow peaks and in dips. Those at the Fermi level are averaged over about 0.1 eV, so beside a steep edge they take in its tail.", "The rest of the states lies in shells that aren't named, such as most elements' outer s, or in no orbital, as between the atoms. Most metals' empty p shells aren't projected on, so their neighbours' counts and shares take in part of that weight.", "These states are calculated without spin–orbit coupling, which would split Au 5d and Pt 5d."], "caution": "The crystal's structure or ground state is in some doubt; see the notes after the results.", "values": {"filled_shells": {"Pt 5d": {"electrons_per_atom": 9.0, "centre_eV": -2.78, "lower_mark_eV": -5.5, "upper_mark_eV": -0.7}, "Au 5d": {"electrons_per_atom": 9.7, "centre_eV": -4.1, "lower_mark_eV": -6.2, "upper_mark_eV": -1.6}}, "states_at_the_fermi_level_per_eV_per_atom": 0.53, "mean_states_per_eV_per_atom_in_ranges_from_the_fermi_level": {"−1.5 to 0 eV": 1.25, "−0.3 to 0 eV": 0.63, "0 to 0.3 eV": 0.45, "0 to 1.5 eV": 0.35}, "shares_at_the_fermi_level_percent": {"Pt 5d": 71, "Au 5d": 12, "the rest": 16}, "states_at_the_fermi_level_per_eV_per_atom_of_its_element": {"Pt 5d": 0.75, "Au 5d": 0.13}}, "structure": {"cell": {"a": 2.787, "b": 4.853, "c": 4.878}, "sites": [["Pt", "2a", 0, 0, 0], ["Au", "2c", 0.5, 0, 0.5]], "relaxed_in": "r²SCAN", "starting_structure": "a calculated one from the Alexandria database"}, "ground_state": {"method": "r²SCAN", "program": "our DFT code", "energy_above_hull_meV_per_atom": 37, "magnetic_order": "none"}, "notes_on_the_results": {"notes": ["Within 1.5 eV of the Fermi level the density of states, per eV and atom and averaged over about 0.1 eV, is highest (1.78) at −1.30 eV. Within 1.5 eV of the Fermi level it is lowest (0.29) at the upper end of that range.", "The remaining notes are on the crystal's structure and ground state.", "Another structure of this formula, one from the Materials Project in space group R-3m, lies 13 meV per atom below the crystal."]}, "run_times": {"this_property": ["Our DFT code, r²SCAN single point with density of states (2 atoms, 1,575 k-points, 10,206-point k-mesh for the density of states): 12 s on 4 vCPUs (AMD EPYC)."]}}